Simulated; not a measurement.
{"material": "amorphous SiO₂/largely crystalline HfO₂ with an oxide layer of 50% La and 50% Y", "family": "dipole layers between amorphous silica and largely crystalline hafnia", "design": {"dopant": "Y", "codopant": "La", "share": 50}, "added_cations_1e14_per_cm2": {"La": 3.63, "Y": 3.63}, "method": "Learned potentials made this structure. NEP89 quenched the two films, and PET-MAD relaxed them, and then, with every mass set to 25 u, melted the middle of the stack at 5000 K, held it at 3200 K for 4.5 ps, cooled it to 1400 K in 9 ps and then to 100 K, and relaxed it. r²SCAN at 500 eV (PAW, Γ point, dipole correction) then relaxed it for up to 12 steps, towards 0.12 eV/Å. Atoms tagged 0 stayed where the potentials put them, and those tagged 2 moved as one body. The undoped stacks' and crystalline oxides' values were calculated beforehand in the DFT code, with the same PAW files. A threshold shift is the vacuum step of a blank, which is the same stack with a layer of HfO₂, less this stack's.", "check_against_measurements": "This method missed its check: for six elements, differences between mean shifts were 0.32 V off, where 0.25 was allowed and predicting no change gives 0.44. That supports a large change's direction, and not its size. The other quantities are unchecked. Measured with Y alone, in other stacks: −0.14 V for 0.1 nm of its oxide, and −0.22 V for 0.7 nm (Zheng et al., IEEE Transactions on Electron Devices, 2022).", "limits": "There is no silicon channel, gate metal or fixed charge, and the layer was put at the interface by hand. The potentials have no explicit long-range electrostatics. PET-MAD's energies favour large dipoles more than r²SCAN's do, so it probably exaggerates differences between layers. The slab's free faces can set its gap. The melt's height is fixed by an assumed volume for each oxide, which the added thickness mostly repeats.", "note": "This is one small glass. Its step scatters from glass to glass by 0.6 to 1.2 V, depending on the layer, so only the mean of many is a prediction. A state's shares are as the DFT code divides it among the atoms, and another division would give other shares.", "zero_of_the_shifts": "The blank only adds HfO₂ to HfO₂, which should shift nothing, yet its vacuum step lies 0.26 ± 0.05 V from that of the stack with no layer, for an unknown cause. So the zero of these shifts is unsure by about that much, and those from the blank were mostly more negative than the measured ones.", "threshold_shift_of_all_cells_V": {"mean": -0.47, "standard_error": 0.073, "cells": 127, "mean_from_the_stack_with_no_layer": -0.209}, "r2SCAN": {"vacuum_step_hafnia_less_silica_eV": -1.56, "slab_gap_eV": 3.954, "highest_filled_state_shares": {"O": 0.94, "Si": 0.02, "Hf": 0.0, "La": 0.01, "Y": 0.02}, "lowest_empty_state_shares": {"O": 0.38, "Si": 0.0, "Hf": 0.62, "La": 0.0, "Y": 0.0}, "threshold_shift_V": -0.024, "largest_force_left_eV_per_angstrom": 0.112, "dopants": {"La": {"effective_coordination_number": 5.53, "oxygen_bond_angstrom": 2.431, "share_of_its_oxygens_on_Si": 0.68, "share_of_its_oxygens_on_Hf": 0.26}, "Y": {"effective_coordination_number": 4.85, "oxygen_bond_angstrom": 2.246, "share_of_its_oxygens_on_Si": 0.7, "share_of_its_oxygens_on_Hf": 0.45}}, "Si_O_Si_bridges": 37, "oxygens_on_one_Si": 22, "O_O_bonds": 0}, "structure_from_the_learned_potentials": {"cell_angstrom": [10.5, 10.5, 30.0], "elements": "O O Si O O O O Si O O O Si O O O Si O Si Si O O O O O O O Si O Si Si O O O Si O O Si O Si O Si O O O O Si O O Si O Si O O O O Si O O Si O O Si Si O O Si Si O Si Si O O O Hf O Hf O Hf Hf Hf Hf Hf O O O O O Hf O O O O O O O Hf O Hf O Hf O Hf O O Hf O Hf O Hf O O O Hf O O O O Hf O O O O O Hf O Hf Hf O O O Hf O Hf O O O O Hf O Hf O O O O La O La O Y O O O Y O O O O Y La La Y O O O", "tags": "01110110011110011111010011011001010100000110011000001100011110110000110111122212122222121112121122212221112212111122212212121121121111112222212111111111111111111111", "positions_angstrom": [[8.967, 6.445, 8.53], [1.76, 10.016, 12.412], [1.886, 2.734, 11.782], [4.876, 6.701, 10.18], [9.405, 0.626, 8.416], [1.244, 6.165, 12.352], [9.505, 5.28, 10.798], [9.169, 3.607, 6.661], [5.308, 5.463, 5.703], [4.419, 2.343, 13.926], [4.552, 10.446, 11.737], [3.097, 9.61, 11.65], [6.936, 4.957, 15.98], [7.286, 8.563, 8.294], [1.901, 3.538, 7.943], [0.369, 0.355, 12.305], [7.782, 10.339, 10.486], [1.956, 4.329, 9.308], [9.233, 10.328, 9.806], [2.941, 1.706, 11.089], [4.008, 9.13, 7.783], [3.544, 4.693, 9.585], [6.119, 5.39, 8.135], [0.86, 5.498, 9.204], [2.862, 9.456, 10.062], [6.802, 7.138, 17.42], [3.455, 10.267, 8.778], [6.879, 2.113, 13.791], [3.897, 8.266, 14.117], [6.698, 5.622, 6.583], [3.082, 10.198, 5.621], [10.378, 0.418, 10.789], [2.336, 0.606, 7.955], [9.0, 8.693, 13.313], [7.866, 4.524, 6.236], [0.785, 1.903, 12.668], [9.377, 0.523, 6.79], [7.292, 7.122, 6.228], [1.704, 3.716, 6.341], [3.676, 7.601, 5.488], [1.979, 0.696, 6.36], [4.823, 6.958, 14.098], [4.358, 9.674, 14.77], [3.804, 6.419, 7.667], [4.608, 0.813, 9.301], [6.124, 5.655, 17.179], [5.516, 2.416, 11.42], [8.884, 2.026, 6.337], [8.414, 7.812, 9.205], [9.402, 3.874, 8.246], [4.685, 5.792, 8.858], [0.396, 0.261, 6.212], [1.29, 3.444, 10.477], [2.58, 3.781, 12.744], [2.661, 4.949, 5.778], [9.754, 5.168, 9.151], [0.123, 4.007, 5.979], [9.465, 5.562, 13.458], [5.694, 2.886, 13.038], [6.296, 4.744, 18.555], [7.642, 7.405, 10.535], [7.172, 8.71, 6.66], [10.142, 6.13, 12.068], [4.53, 5.641, 16.987], [8.358, 9.813, 6.291], [4.127, 9.036, 6.166], [3.829, 6.07, 6.084], [2.122, 2.226, 5.784], [3.858, 1.641, 18.058], [4.495, 1.349, 10.856], [5.762, 9.239, 5.994], [9.67, 8.802, 9.401], [9.244, 4.098, 18.787], [5.854, 0.429, 20.393], [7.509, 1.547, 20.24], [3.889, 9.416, 22.978], [0.388, 5.535, 24.458], [2.136, 1.58, 24.081], [2.618, 6.074, 17.214], [7.384, 4.172, 22.988], [5.765, 5.534, 20.375], [2.137, 6.832, 24.086], [9.127, 5.582, 22.506], [7.389, 7.98, 24.512], [9.125, 0.331, 22.495], [0.387, 7.978, 24.508], [3.906, 10.005, 20.721], [0.387, 4.169, 22.983], [0.59, 9.588, 16.897], [3.784, 0.093, 17.468], [5.128, 1.841, 19.078], [5.64, 8.302, 22.697], [7.342, 1.461, 16.627], [2.136, 5.581, 22.502], [0.724, 6.982, 17.078], [3.926, 8.719, 18.841], [7.384, 2.727, 24.51], [7.386, 9.418, 22.978], [9.133, 3.056, 22.694], [9.134, 5.343, 20.369], [9.136, 8.302, 22.694], [0.386, 9.417, 22.979], [7.381, 0.285, 24.452], [0.43, 4.306, 20.864], [0.461, 8.258, 18.588], [2.012, 9.524, 19.008], [9.132, 1.581, 24.08], [5.635, 3.055, 22.696], [1.921, 0.405, 20.43], [5.638, 5.584, 22.504], [5.816, 9.686, 18.787], [2.486, 1.845, 18.956], [0.443, 2.964, 18.711], [0.082, 6.721, 19.934], [3.888, 0.282, 24.451], [2.138, 3.052, 22.691], [0.387, 2.725, 24.503], [9.185, 0.34, 20.209], [5.634, 0.332, 22.492], [3.887, 7.976, 24.508], [7.354, 4.307, 20.923], [2.137, 8.302, 22.694], [0.332, 9.629, 20.852], [5.638, 6.831, 24.091], [7.649, 6.719, 20.238], [2.418, 9.738, 16.079], [5.635, 1.578, 24.081], [0.348, 1.652, 20.409], [3.888, 4.748, 20.78], [0.379, 0.284, 24.451], [7.206, 8.225, 19.048], [7.397, 9.567, 20.838], [2.003, 5.546, 20.343], [9.276, 8.092, 14.78], [3.386, 8.053, 17.054], [9.069, 9.118, 18.824], [7.384, 5.535, 24.468], [9.136, 6.832, 24.09], [3.884, 2.724, 24.51], [3.887, 4.168, 22.985], [2.134, 0.329, 22.498], [1.682, 0.774, 15.153], [3.887, 5.534, 24.46], [2.577, 7.092, 19.243], [7.16, 6.038, 14.052], [5.228, 7.359, 19.709], [2.386, 2.986, 15.084], [9.734, 10.216, 13.288], [6.384, 8.89, 11.164], [2.33, 8.161, 14.648], [9.427, 1.389, 18.433], [0.533, 2.674, 16.772], [0.547, 6.736, 14.757], [3.674, 8.294, 12.41], [7.391, 8.658, 13.081], [5.72, 4.514, 12.916], [2.05, 5.294, 15.478], [5.633, 1.136, 15.343], [9.748, 0.811, 16.139], [3.684, 5.754, 12.116], [7.418, 2.737, 18.364], [1.861, 4.605, 18.55], [4.122, 2.462, 16.7], [9.781, 7.775, 12.19]]}, "structure_after_r2SCAN": {"cell_angstrom": [10.5, 10.5, 30.0], "elements": "O O Si O O O O Si O O O Si O O O Si O Si Si O O O O O O O Si O Si Si O O O Si O O Si O Si O Si O O O O Si O O Si O Si O O O O Si O O Si O O Si Si O O Si Si O Si Si O O O Hf O Hf O Hf Hf Hf Hf Hf O O O O O Hf O O O O O O O Hf O Hf O Hf O Hf O O Hf O Hf O Hf O O O Hf O O O O Hf O O O O O Hf O Hf Hf O O O Hf O Hf O O O O Hf O Hf O O O O La O La O Y O O O Y O O O O Y La La Y O O O", "tags": "01110110011110011111010011011001010100000110011000001100011110110000110111122212122222121112121122212221112212111122212212121121121111112222212111111111111111111111", "positions_angstrom": [[8.967, 6.445, 8.53], [1.962, 9.879, 12.424], [2.023, 2.68, 11.806], [4.914, 6.606, 10.208], [9.405, 0.626, 8.416], [1.461, 5.982, 12.317], [9.568, 5.251, 10.821], [9.169, 3.607, 6.661], [5.308, 5.463, 5.703], [4.79, 2.05, 13.911], [4.68, 10.353, 11.702], [3.267, 9.452, 11.618], [7.344, 4.308, 15.855], [7.286, 8.563, 8.294], [1.901, 3.538, 7.943], [0.598, 0.251, 12.257], [8.014, 10.387, 10.634], [1.966, 4.328, 9.314], [9.386, 10.312, 9.808], [3.024, 1.63, 11.089], [4.008, 9.13, 7.783], [3.563, 4.658, 9.548], [6.119, 5.39, 8.135], [0.86, 5.498, 9.204], [2.921, 9.402, 10.052], [7.322, 6.45, 17.337], [3.455, 10.267, 8.778], [7.203, 1.709, 13.518], [4.259, 8.008, 13.99], [6.698, 5.622, 6.583], [3.082, 10.198, 5.621], [10.632, 0.318, 10.729], [2.336, 0.606, 7.955], [9.425, 8.546, 13.413], [7.866, 4.524, 6.236], [0.965, 1.791, 12.696], [9.377, 0.523, 6.79], [7.292, 7.122, 6.228], [1.704, 3.716, 6.341], [3.676, 7.601, 5.488], [1.979, 0.696, 6.36], [5.218, 6.735, 13.872], [4.804, 9.348, 14.692], [3.804, 6.419, 7.667], [4.608, 0.813, 9.301], [6.618, 4.965, 17.124], [5.649, 2.305, 11.344], [8.884, 2.026, 6.337], [8.414, 7.812, 9.205], [9.402, 3.874, 8.246], [4.685, 5.792, 8.858], [0.396, 0.261, 6.212], [1.394, 3.459, 10.552], [2.827, 3.599, 12.806], [2.661, 4.949, 5.778], [9.754, 5.168, 9.151], [0.123, 4.007, 5.979], [9.732, 5.473, 13.497], [5.999, 2.613, 12.959], [6.842, 4.052, 18.482], [7.665, 7.493, 10.58], [7.172, 8.71, 6.66], [10.354, 6.027, 12.066], [5.02, 5.012, 16.967], [8.358, 9.813, 6.291], [4.127, 9.036, 6.166], [3.829, 6.07, 6.084], [2.122, 2.226, 5.784], [4.436, 1.024, 18.044], [4.566, 1.274, 10.845], [5.762, 9.239, 5.994], [9.704, 8.775, 9.362], [9.815, 3.434, 18.754], [6.439, -0.268, 20.341], [8.091, 0.849, 20.216], [4.496, 8.716, 22.933], [0.994, 4.835, 24.412], [2.743, 0.88, 24.036], [3.11, 5.49, 17.168], [7.991, 3.472, 22.943], [6.364, 4.831, 20.324], [2.744, 6.132, 24.041], [9.734, 4.882, 22.461], [7.996, 7.28, 24.467], [9.731, -0.368, 22.449], [0.993, 7.278, 24.463], [4.514, 9.32, 20.685], [0.993, 3.469, 22.938], [1.168, 9.026, 17.017], [4.35, -0.532, 17.51], [5.729, 1.184, 19.042], [6.246, 7.602, 22.652], [7.879, 0.906, 16.501], [2.742, 4.881, 22.457], [1.199, 6.404, 17.115], [4.518, 8.037, 18.794], [7.991, 2.027, 24.465], [7.993, 8.718, 22.933], [9.74, 2.356, 22.649], [9.743, 4.656, 20.334], [9.742, 7.602, 22.649], [0.992, 8.717, 22.934], [7.988, -0.415, 24.407], [1.036, 3.591, 20.818], [1.028, 7.63, 18.668], [2.628, 8.839, 19.026], [9.739, 0.881, 24.035], [6.242, 2.355, 22.651], [2.519, -0.258, 20.397], [6.245, 4.884, 22.459], [6.412, 9.001, 18.73], [3.072, 1.215, 18.968], [1.0, 2.286, 18.674], [0.712, 6.026, 19.958], [4.495, -0.418, 24.406], [2.745, 2.352, 22.646], [0.994, 2.025, 24.458], [9.753, -0.348, 20.166], [6.24, -0.368, 22.447], [4.494, 7.277, 24.463], [7.952, 3.613, 20.874], [2.744, 7.602, 22.649], [0.922, 8.925, 20.801], [6.245, 6.131, 24.045], [8.257, 6.008, 20.142], [2.929, 9.245, 16.149], [6.241, 0.878, 24.036], [0.911, 0.937, 20.363], [4.494, 4.037, 20.739], [0.985, -0.416, 24.406], [7.772, 7.523, 18.982], [7.969, 8.858, 20.798], [2.608, 4.837, 20.28], [9.999, 8.084, 14.848], [3.893, 7.456, 17.003], [9.625, 8.429, 18.807], [7.99, 4.835, 24.423], [9.742, 6.132, 24.045], [4.49, 2.024, 24.465], [4.494, 3.469, 22.94], [2.74, -0.37, 22.453], [2.13, 0.219, 15.183], [4.493, 4.834, 24.415], [3.195, 6.405, 19.219], [7.426, 5.687, 14.094], [5.838, 6.669, 19.678], [2.783, 2.485, 15.063], [9.988, 10.124, 13.26], [6.735, 9.032, 11.565], [2.769, 7.768, 14.632], [9.952, 0.719, 18.402], [1.02, 2.072, 16.748], [0.978, 6.356, 14.791], [3.899, 8.142, 12.342], [7.804, 8.525, 13.395], [6.06, 4.242, 12.929], [2.476, 4.832, 15.417], [6.152, 0.768, 15.207], [10.258, 0.113, 16.086], [3.96, 5.542, 12.064], [8.003, 2.05, 18.334], [2.411, 3.949, 18.478], [4.599, 1.849, 16.674], [10.004, 7.661, 12.166]]}, "run_times": ["melt and quench of 2 cells with the learned potential PET-MAD, 64 runs (164 atoms): 2,555 to 6,030 s each on 4 vCPUs (AMD EPYC, Intel Xeon).", "r²SCAN relaxation, 128 runs (164 atoms): 91 to 1,056 s each on 16 vCPUs (AMD EPYC, Intel Xeon).", "HSE06 single point, 4 runs (164 atoms): 394 to 1,043 s each on 16 vCPUs (AMD EPYC, Intel Xeon)."]}